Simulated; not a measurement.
{"material": "amorphous Si₇₂C₂₈ at 2.301 g/cm³", "family": "covalent amorphous films", "design": {"base": "Si", "second": "C", "second_percent": 28, "third": null, "third_percent": 0, "fourth": null, "fourth_percent": 0, "packing": 94}, "nominal_atomic_percent": {"C": 28.0, "Si": 72.0}, "method": "One cell of this glass, which learned potentials quenched from the melt and DFT then relaxed. One cell's values scatter about the glass's. Springs hindered gas molecules from forming while it was hot, and where there is Si they also hinder any O from bonding to C or H. The density is an input. So fast a quench leaves far more dangling bonds than a real film has, and the composition may really crystallise or unmix. VASP then calculated the cells in r²SCAN+rVV10 at one k-point, without spin. A cell counts as relaxed if no force is over 0.15 eV/Å. A learned potential proposes how the ions follow a strain or a field, and directions in which it slides are pinned. That can leave one cell's modulus a fifth too high. The moduli are Voigt's averages, an upper bound. Neighbours are counted within 0.4 Å of the sum of their covalent radii but not across four-membered rings, and their means are over the atoms other than hydrogen. The mean bond length averages each kind of bond's median, and leaves out bonds to hydrogen. The formation energy is from the elements' crystals and molecules, whose runs had their own cutoff and k-meshes, with no correction. The electrons' responses are plain r²SCAN's. The spectrum is of independent electrons on a finer mesh, with the empty bands raised by HSE06's shift. The index is at 633 nm, from ε∞ in a finite field, with that spectrum's dispersion. A defect's absorption can pull a cell's index below √ε∞.", "check_against_measurements": {"summary": "Against measurements on deposited films, at their measured densities, this method's mean error, and its root-mean-square error in a change, were: Young's modulus 15% high and 31% (9 cases, and 4 with no value); index 31% high and 76% (10 cases, and 7 with no value); dielectric constant κ 4% low and 23% (13 cases, and 1 with no value). Over amorphous materials of all sorts, they were 1% high and 2% for 50 bond lengths, and 1% high and 13% for 53 coordination numbers. The index did no better than predicting no change. No formation energy or thermal conductivity was compared.", "properties": {"Young's modulus": {"bar": "missed, with an error in a change of 31%, against a bar of 22% and 143% for predicting no change", "least_change_taken_as_resolved": "37%"}, "dielectric constant κ": {"bar": "missed, with an error in a change of 23%, against a bar of 15% and 40% for predicting no change", "least_change_taken_as_resolved": "27%"}, "mean bond length": {"bar": "missed, with an error in a change of 2.7% among films, against a bar of 2% and 22% for predicting no change", "least_change_taken_as_resolved": "4%"}, "mean coordination number": {"bar": "missed, with an error in a change of 13% (15% among films), against a bar of 10% and 69% for predicting no change", "least_change_taken_as_resolved": "17%"}}, "failed": {"refractive index": "an error in a change of 76%, against a bar of 3.5% and 18% for predicting no change"}}, "atoms_in_the_cell": {"C": 28, "Si": 72}, "density_g_per_cm3": 2.301, "youngs_modulus_gpa": 143.464, "mean_coordination": 3.72, "mean_bond_length_angstrom": 2.148, "formation_energy_ev_per_atom": 0.263, "pressure_gpa": -9.565, "static_dielectric_constant": 15.883, "refractive_index": 3.859, "bulk_modulus_gpa": 64.242, "shear_modulus_gpa": 63.604, "electronic_dielectric_constant": 12.291, "hse06_gap_between_levels_at_gamma_ev": 1.066, "failures": [], "structure_from_the_learned_potential": {"cubic_cell_side_angstrom": 11.939, "positions_angstrom": {"C": [[11.353, 9.218, 0.789], [4.712, 7.064, 1.646], [0.189, 8.004, 6.367], [11.392, 8.822, 3.88], [5.063, 7.47, 10.507], [6.752, 9.068, 0.494], [6.235, 4.665, 9.736], [6.555, 9.873, 9.221], [7.007, 5.543, 3.15], [8.982, 7.214, 5.189], [9.205, 7.488, 2.192], [5.091, 1.967, 10.439], [11.251, 5.588, 3.949], [5.161, 4.192, 0.794], [2.332, 8.235, 11.771], [6.41, 0.204, 0.949], [4.17, 10.698, 11.077], [7.449, 6.126, 0.101], [7.093, 2.682, 2.709], [7.74, 0.719, 9.538], [6.555, 8.605, 3.582], [9.685, 4.321, 1.641], [7.902, 7.111, 9.077], [2.101, 6.775, 4.09], [11.931, 6.173, 0.862], [8.8, 10.535, 2.441], [7.832, 2.962, 11.707], [4.178, 10.066, 2.014]], "Si": [[7.711, 1.728, 4.22], [11.635, 11.677, 10.131], [8.765, 4.704, 0.065], [2.1, 2.275, 8.437], [10.507, 5.948, 2.168], [10.797, 6.077, 11.226], [3.928, 6.729, 3.431], [7.966, 8.781, 8.428], [6.215, 1.45, 8.896], [4.87, 0.51, 11.715], [3.602, 1.439, 1.945], [7.63, 10.691, 0.744], [1.415, 11.934, 8.46], [8.765, 5.539, 6.121], [10.904, 7.224, 4.866], [8.594, 2.207, 10.137], [1.111, 4.652, 1.301], [3.367, 4.588, 0.074], [11.298, 5.674, 8.978], [11.29, 9.651, 5.637], [5.028, 10.325, 8.005], [4.172, 8.314, 6.878], [3.19, 10.506, 9.413], [1.65, 0.872, 3.494], [5.653, 9.251, 10.808], [5.137, 0.459, 6.795], [3.997, 7.075, 8.963], [11.899, 3.321, 8.425], [6.686, 6.406, 10.299], [7.866, 11.003, 10.066], [10.938, 2.119, 10.39], [8.843, 8.99, 5.976], [8.232, 7.769, 0.529], [10.129, 4.2, 4.77], [6.236, 11.897, 4.626], [10.203, 8.449, 11.35], [0.021, 7.924, 8.319], [8.987, 5.784, 8.412], [2.106, 8.356, 9.753], [1.15, 5.112, 3.704], [7.893, 7.185, 3.568], [1.277, 8.379, 3.25], [6.075, 3.447, 11.214], [3.794, 6.984, 11.909], [11.237, 3.044, 0.938], [5.552, 8.729, 1.917], [0.799, 7.9, 0.949], [0.396, 10.888, 0.43], [7.659, 10.076, 4.055], [5.235, 3.176, 2.424], [7.337, 3.537, 6.266], [3.58, 3.115, 10.021], [5.062, 4.087, 6.325], [5.306, 4.938, 4.052], [4.662, 4.779, 8.67], [6.105, 5.747, 1.402], [4.964, 8.436, 4.654], [0.468, 11.931, 6.063], [7.63, 3.804, 8.695], [7.668, 1.671, 1.246], [1.979, 7.684, 5.784], [2.96, 10.024, 0.452], [1.631, 2.865, 4.849], [3.215, 9.876, 3.635], [10.212, 9.125, 2.362], [5.126, 11.735, 2.417], [3.454, 2.316, 6.423], [9.333, 0.455, 2.594], [10.287, 9.656, 9.363], [8.323, 4.097, 2.98], [11.648, 0.823, 1.983], [11.555, 2.496, 6.091]]}}, "structure_relaxed_by_dft": {"cubic_cell_side_angstrom": 11.939, "positions_angstrom": {"C": [[11.341, 9.226, 0.787], [4.716, 7.054, 1.647], [0.202, 7.99, 6.36], [11.385, 8.803, 3.874], [5.071, 7.466, 10.509], [6.738, 9.07, 0.487], [6.268, 4.654, 9.702], [6.55, 9.86, 9.199], [7.002, 5.526, 3.15], [8.962, 7.209, 5.189], [9.193, 7.487, 2.194], [5.099, 1.964, 10.396], [11.244, 5.578, 3.957], [5.161, 4.185, 0.765], [2.337, 8.238, 11.766], [6.428, 0.204, 0.938], [4.18, 10.704, 11.083], [7.447, 6.12, 0.104], [7.084, 2.68, 2.703], [7.718, 0.7, 9.532], [6.553, 8.603, 3.577], [9.69, 4.329, 1.657], [7.892, 7.104, 9.065], [2.11, 6.734, 4.068], [11.931, 6.187, 0.873], [8.798, 10.541, 2.447], [7.844, 2.961, 11.713], [4.171, 10.059, 2.047]], "Si": [[7.724, 1.733, 4.228], [11.655, 11.681, 10.14], [8.773, 4.706, 0.073], [2.091, 2.279, 8.454], [10.512, 5.957, 2.18], [10.786, 6.097, 11.225], [3.942, 6.723, 3.425], [7.884, 8.744, 8.373], [6.149, 1.29, 8.909], [4.87, 0.517, 11.718], [3.588, 1.42, 1.884], [7.642, 10.685, 0.744], [1.416, 0.009, 8.46], [8.754, 5.549, 6.146], [10.892, 7.211, 4.867], [8.572, 2.206, 10.139], [1.131, 4.653, 1.301], [3.36, 4.594, 0.055], [11.339, 5.701, 8.997], [11.267, 9.638, 5.638], [5.019, 10.334, 7.992], [4.227, 8.33, 6.857], [3.182, 10.527, 9.412], [1.645, 0.727, 3.635], [5.652, 9.25, 10.8], [5.095, 0.467, 6.771], [4.017, 7.079, 8.949], [11.901, 3.338, 8.43], [6.694, 6.398, 10.3], [7.949, 10.96, 10.001], [10.922, 2.112, 10.41], [8.84, 8.99, 5.969], [8.218, 7.766, 0.537], [10.114, 4.197, 4.799], [6.239, 11.901, 4.616], [10.178, 8.453, 11.35], [0.028, 7.948, 8.329], [9.047, 5.811, 8.416], [2.116, 8.375, 9.752], [1.152, 5.089, 3.713], [7.886, 7.175, 3.564], [1.276, 8.401, 3.276], [6.095, 3.439, 11.189], [3.798, 6.978, 11.908], [11.26, 3.023, 0.982], [5.548, 8.728, 1.914], [0.796, 7.912, 0.936], [0.399, 10.897, 0.447], [7.653, 10.078, 4.053], [5.227, 3.16, 2.394], [7.342, 3.55, 6.317], [3.579, 3.138, 10.001], [5.049, 4.064, 6.319], [5.297, 4.913, 4.053], [4.673, 4.785, 8.648], [6.108, 5.737, 1.393], [4.939, 8.47, 4.615], [0.431, 11.939, 6.01], [7.754, 3.874, 8.714], [7.671, 1.686, 1.245], [1.979, 7.77, 5.693], [2.977, 10.031, 0.466], [1.622, 2.845, 4.871], [3.164, 10.016, 3.681], [10.205, 9.123, 2.371], [5.149, 11.75, 2.405], [3.424, 2.32, 6.447], [9.35, 0.46, 2.585], [10.244, 9.71, 9.394], [8.328, 4.082, 2.997], [11.683, 0.782, 2.036], [11.517, 2.503, 6.099]]}}, "run_times": ["melt and quenches on learned NEPs in LAMMPS, and an anneal on PET-MAD-S 1.6, 6 runs (100 atoms): 4,361 to 5,516 s each on 4 vCPUs (AMD EPYC).", "r²SCAN+rVV10 relaxation in VASP, 5 runs (100 atoms): 314 to 551 s each on 16 vCPUs (AMD EPYC, Intel Xeon).", "r²SCAN response to a field in VASP, 3 runs (100 atoms): 969 to 1,560 s each on 16 vCPUs (AMD EPYC, Intel Xeon).", "r²SCAN+rVV10 force constants in VASP, 3 runs (100 atoms): 662 to 717 s each on 16 vCPUs (AMD EPYC).", "r²SCAN+rVV10 elastic constants in VASP, 5 runs (100 atoms): 675 to 1,409 s each on 16 vCPUs (AMD EPYC, Intel Xeon).", "HSE06 levels in VASP, 3 runs (100 atoms): 93 to 124 s each on 16 vCPUs (AMD EPYC, Intel Xeon).", "r²SCAN optical spectrum in VASP, 3 runs (100 atoms): 476 to 563 s each on 16 vCPUs (AMD EPYC)."]}